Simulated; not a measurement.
{"formula": "BaPtGa3", "space_group": "I4mm", "property": "optical response and colour of a metal", "method": {"name": "r²SCAN", "program": "dft", "known_error": "In our tests on 21 metals, its reflectance near 633 nm missed the measured one by 4 percentage points in the median, but by 19 to 28 in copper, TiN and AuAl₂, and in an earlier test by 38 in VN."}, "notes": ["The spectrum is that of independent particles, without local fields or spin–orbit coupling. The free electrons' damping isn't calculated, but taken as 0.1 eV. The transitions between bands are smeared by 0.1 eV, and their lifetimes, which would smooth peaks and dips, are left out.", "A reflectance is a flat surface's at normal incidence, and the colour is that of its mirror reflection in daylight. They and ε are means over polarisations. The film is free-standing and has that mean ε, and the sunlight is AM1.5G. The sphere is far smaller than the wavelength, and a value for a range is a mean over photon energy.", "The lowest plasmon is taken as the first energy at which ε₁ rises through zero with an ε₂ under 2, or under 5 if that zero is sharp. The strongest peak of energy loss can lie far higher. Over 8 eV ε₁ often grazes zero, so the plasmon can be many eV wide, and another zero could have counted. Its energy hasn't been tested against measurement."], "values": {"unscreened_plasma_energy_of_free_electrons_eV": 5.14, "least_unscreened_plasma_energy_over_polarisations_eV": 4.12, "polarisation_of_plasmon_and_onset": "across c", "lowest_plasmon_eV": 11.97, "interband_onset_eV": null, "reflectance_percent": {"450 nm": 50, "550 nm": 65, "633 nm": 70, "650 nm": 71}, "permittivity_at_633_nm": {"ε1": -13, "ε2": 16}, "interband_ε2": {"0.5 eV": 49, "0.75 eV": 37, "1 eV": 32, "1.25 eV": 38, "1.5 eV": 32, "2 eV": 15, "3 eV": 8.0, "5 eV": 5.3}, "plasmonic_quality_−ε1/ε2_at_633_nm": 0.82, "colour_CIELAB": {"L*": 85, "a*": -4, "b*": 13, "C*": 14}, "sunlight_absorbed_by_an_opaque_piece_percent": 35, "daylight_through_a_10_nm_film_percent": 30, "width_of_hyperbolic_range_eV": 0.0, "absorption_of_a_small_sphere_in_water_um2_per_um3": {"400 to 700 nm": 24, "700 to 1350 nm": 4.0}, "mean_interband_ε2_from_800_to_2500_nm": 37}, "structure": {"cell": {"a": 4.522, "c": 10.679}, "sites": [["Ba", "2a", 0, 0, 0], ["Pt", "2a", 0, 0, 0.365], ["Ga", "2a", 0, 0, 0.606], ["Ga", "4b", 0, 0.5, 0.2512]], "relaxed_in": "r²SCAN", "starting_structure": "a calculated one from the Alexandria database"}, "ground_state": {"method": "r²SCAN", "program": "dft", "energy_above_hull_meV_per_atom": 8, "magnetic_order": "none"}, "notes_on_the_results": {"notes": ["The free electrons' plasma energy is 5.14 eV (5.6 across c and 4.1 along c). The plasmon is given for light polarised across c, where the crystal conducts best. That polarisation's ε₁ first rises through zero at 3.60 eV, but with an ε₂ of 8.0 that is too damped to count as a plasmon. The lowest zero that is sharp, or has little loss, is the plasmon at 11.97 eV.", "Up to 8 eV, the mean ε₂ of the transitions between bands has local peaks of 50 at 0.6 eV, 40 at 1.3 eV and 9.7 at 3.9 eV. For light polarised across c, the ε₂ of the transitions between bands is already over 1 at 0.3 eV, the lowest energy that is looked at, so no onset is given. A clear window, in which it stays under 1 just above the plasmon, is looked for only where the plasmon lies under 5 eV.", "At 633 nm, depending on the polarisation, it reflects 72% across c and 66% along c, a contrast of 6 points.", "The absorption of a small sphere of it in water has no strong, clear peak between 0.5 and 5 eV, but rises to 91 μm² per μm³ by 5 eV. The sphere's plasmon needs ε₁ near −3.5 and a small ε₂.", "From 2.87 eV to 3.53 eV, ε₁ is negative for one polarisation and positive for another, and that is the widest of several such stretches. But to count as hyperbolic it has to be larger in size than ε₂ in both, and no such range is 0.05 eV wide. Within that stretch it comes nearest at 3.04 eV, where ε is −2.8 + 8.3i across c and 1.7 + 8.4i along c."]}, "run_times": {"this_property": ["r²SCAN single point with independent-particle optics (5 atoms, 512 k-points, 42 empty bands, k·p interpolation between the k-points): 11 min on 4 vCPUs (AMD EPYC)."]}}